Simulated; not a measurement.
{"formula": "Hg2PBrCl", "space_group": "C2/m", "property": "point defect", "of": {"defect": "O on Cl's site"}, "method": {"name": "r²SCAN+rVV10 supercell at one k-point, searched from several starting structures in PBEsol, corrected for its size, and set against HSE06's band edges", "program": "VASP 6.6.1, with our DFT code for the band edges and the permittivity, and pydefect 0.10.1 for the correction", "known_error": "Twenty-four acceptors' levels were 0.26 eV from measured ones on average, and mostly too deep; formation energies were 0.5 eV off for Schottky and Frenkel pairs, nearly all in halides, and a like calculation of neutral oxygen vacancies was 0.8 eV off."}, "notes": ["Charges from +1 to −1 were calculated, in a supercell of 50 atoms whose images lie 11.2 Å apart. There, at one mean-value k-point, away from Γ, VASP relaxed twelve defect structures with PBEsol, and then, with r²SCAN+rVV10, the best at each charge that the defect held. A relaxation stops, often at its first step in the second functional, once it is predicted to gain under 4 meV more in the first or 8 meV in the second, and that gain is counted. One that runs out of steps may have up to 50 meV left. The size correction (after Kumagai and Oba) uses a static permittivity of 17 to 27 by axis.", "Only the nearest neighbours are listed, so longer bonds may be left out.", "The remaining notes are on the crystal's structure and ground state.", "The gap in r²SCAN+rVV10 is typically 20 to 30% too narrow, by our tests."], "caution": "Some of these results are doubtful; see the notes after them.", "structure": {"cell": {"a": 8.857, "b": 8.064, "c": 7.735, "beta": 117.53}, "sites": [["Hg", "4e", 0.25, 0.25, 0], ["Hg", "4i", 0.2227, 0, 0.4266], ["P", "4i", 0.139, 0, 0.081], ["Br", "4h", 0, 0.2293, 0.5], ["Cl", "4i", 0.391, 0, 0.7826]], "relaxed_in": "r²SCAN+rVV10", "starting_structure": "a calculated one, made by putting other elements into a structure from the Materials Project or the Crystallography Open Database and relaxing it with the learned potential PET-OMat"}, "values": {"stable_charges": null, "transition_levels": null, "formation_energy_with_fermi_level_at_valence_band_top_eV": null, "formation_energy_with_fermi_level_in_mid_gap_eV": null}, "ground_state": {"method": "r²SCAN+rVV10", "program": "our DFT code", "energy_above_hull_meV_per_atom": 0, "magnetic_order": "none"}, "notes_on_the_results": {"notes": ["The band edges are HSE06's, by our DFT code, 2.1 eV apart. Aligned by the mean electrostatic potential, HSE06's valence-band top lies 0.33 eV below r²SCAN+rVV10's, and its conduction-band bottom 0.25 eV above r²SCAN+rVV10's, whose gap is 1.55 eV with the supercell's settings. These values leave out spin–orbit coupling, which narrows the ground state's gap by 0.04 eV. Unless it is said below, a deep level stays put while those edges move, so its depth changes by that edge's shift.", "The defect's levels aren't settled, since at a charge of −1 the whole cell rearranged.", "The study goes on without counting those runs of the defect, so none of the numbers below is settled. As the Fermi level rises through the gap, the defect's charge goes from +1 to −1. (+1/−1) lies 0.83 eV above the valence-band top and 1.30 eV below the conduction-band bottom. It takes more than one electron at once (negative U), and there the charge 0 lies 0.19 eV higher with its hole self-trapped (and its self-interaction taken out).", "At a charge of −1, it has 3 Hg at 2.12 to 2.30 Å, where Cl had 1 Hg at 2.45 Å, and lies 0.7 Å off the site, and 2 Hg atoms have moved 0.7 to 0.8 Å towards the defect's site. At a charge of +1, it has 1 Cl at 1.67 Å and 1 Hg at 2.28 Å, where Cl had 1 Hg at 2.45 Å, and lies 0.7 Å off the site, and one Cl atom has moved 1.7 Å towards the defect's site.", "Formation energy, not settled: 3.54 eV with the Fermi level in mid-gap (2.94 eV at the valence-band top and 2.48 eV at the conduction-band bottom), with chemical potentials, counted from the elements at 0 K, of −3.00 eV for O and −1.22 eV for Cl, in equilibrium with solid Hg₇P₄Br₆ from the Materials Project, solid Hg₂PCl₂ from the Materials Project, solid HgBr from the Materials Project and solid P₂O₅ from the Materials Project. By these energies the crystal can't form from Br₂ and Cl₂ at 1000 K and 1 bar (−1.08 eV for Br and −1.20 eV for Cl), so the growth that needs the least of those gases is taken, whether or not it is the best.", "At a charge of 0 the defect can capture an electron from the conduction-band bottom, which frees 1.49 eV. Its luminescence isn't settled, since its levels aren't, so these numbers are only for information. The atoms then move, by 19.9 amu^½ Å in mass-weighted distance, and give 0.74 eV to phonons, so the emission peaks at 0.75 eV. Of that relaxation, 0.17 eV is the correction for the cell's size, mostly for the ions' polarisation beyond it. The motion and its forces are only those within the cell. By the forces that set off that motion, the phonons' mean energy is 11 meV, and so the Huang–Rhys factor is 67. That makes the band 0.21 eV wide at half its height in the cold, and 0.47 eV at 300 K. The two states' parabolas cross 0.19 eV up, which is the classical barrier to capture without light. Any error in HSE06's gap passes into these energies. This capture is at the level (0/−1), 0.64 eV above the valence-band top and 1.49 eV below the conduction-band bottom. That isn't among the levels above, since the state at a charge of 0 misses being stable by 0.19 eV where it comes nearest. In that state the hole traps itself. 79% of its orbital is on one O. The O's 3 bonds to Hg, of 2.12 to 2.30 Å, lengthen by between 0.00 and 1.77 Å. The O moves 1.21 Å relative to those neighbours.", "At a charge of −1 at least one starting structure didn't settle, or rearranged the whole cell, and is left out.", "These further numbers aren't settled. Another state at a charge of −1 isn't counted, since the whole cell rearranged. If it is counted, then by r²SCAN+rVV10's own states, at +1, 0 and −1, without the trapped one, (+1/−1) lies 0.69 eV above the valence-band top. The formation energy in mid-gap is then 3.26 eV, under the conditions of growth that favour the defect most."]}, "run_times": {"this_property": ["Our DFT code, r²SCAN single point, 2 runs (10 atoms): 13 s (45 k-points) and 25 s (175 k-points) on 4 vCPUs (Intel Xeon).", "Our DFT code, r²SCAN single point with band energies (10 atoms, 45 k-points, bands at 104 k-points): 10 s on 16 vCPUs (Intel Xeon).", "Our DFT code, r²SCAN single point with band energies, 3 runs (10 atoms): from 11 s (45 k-points, bands at 11 k-points) to 18 s (45 k-points, bands at 31 k-points) on 4 vCPUs (Intel Xeon), summing to 44 s.", "Our DFT code, HSE06 single point with band energies (10 atoms, 45 k-points, bands at 6 k-points): 82 s on 16 vCPUs (Intel Xeon).", "Our DFT code, r²SCAN DFPT Γ-point phonons, permittivity and Born charges with their ground state (10 atoms, 60 k-points, further k-points of its own for the field's response): 1.7 min on 16 vCPUs (Intel Xeon).", "Our DFT code, r²SCAN DFPT Γ-point phonons with their ground state (10 atoms, 245 k-points): 94 s on 16 vCPUs (Intel Xeon).", "pydefect, finite-size charge corrections, 53 runs: 2 to 5 s each on 4 vCPUs, summing to 2.7 min.", "Its runs, timed or not, include those on the perfect crystal, and any on an element, but not those behind its hull of competing phases."]}}